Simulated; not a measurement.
{"property": "capture of carriers at a defect's level", "host": "monoclinic HfO₂", "formula": "HfO2", "space_group": "P2_1/c", "defect": "C on a site of O", "symbol": "C_O", "level": "(+1/0)", "lies_on": "site 2 of O's 2 kinds (3 Hf at a mean 2.08 Å in the crystal)", "method": "Every value is calculated by DFT, and not measured, in our plane-wave PAW DFT code. Each is under its method's name: the screened hybrid HSE06; DD-r²SCAN, which is r²SCAN with a share of 1/ε∞ = 0.22 of unscreened exact exchange; the middle-range hybrid HISS; or plain r²SCAN, whose gap is too narrow. The cell has 144 sites, on r²SCAN's lattice, with one mean-value k-point and smooth cutoffs centred on 510 eV (HSE06 and HISS) and 540 eV (DD-r²SCAN and r²SCAN). Each charge's start came from a search of many sites, shapes and spins in r²SCAN and HSE06, on an earlier build. HSE06 relaxed those starts. To find two states that a downhill path joins, one charge's structure is then given the other charge and relaxed. Each method relaxed both states at those spins, and followed each along the line through the minima, with closed shells kept unpolarised. Lower electronic states were searched for at both minima's structures, and not at the other points. The points take a looser SCF tolerance than the default, which moved a test's energy by under 0.2 meV. Where the carrier leaves its orbital on the defect, the difference of the two curves is extended as a straight line. Levels have Kumagai and Oba's correction (Phys. Rev. B 89, 195205), and count from that method's own band edges. The ions beyond the cell are added, as a second vibration that a point charge displaces, to the relaxation energies, Huang–Rhys factors, light, barriers and cross-sections. Cross-sections follow Alkauskas, Yan and Van de Walle (Phys. Rev. B 90, 075202), on each method's anharmonic curves. All take HSE06's electron–phonon coupling with the bands within 26 meV of the edge, uncorrected for the cell's charge, and a point charge's Sommerfeld factor at HSE06's harmonic mean mass. That analysis is by our own code. There is no spin–orbit coupling, dispersion term, vibrational entropy or narrowing of the gap by vibrations.", "lab_check": {"result": "This kind missed most of the marks that were set before it was compared with measurements. Only its levels passed. The figures are HSE06's, mostly for Si, Ge and GaN, and no gate oxide or silicon nitride was checked.", "levels": "Passed in HSE06 and DD-r²SCAN, and missed in the other two. 55 of 57 were found, and missed by 0.13 eV on average (10% of the gap), and by up to 0.67. DD-r²SCAN's missed by 0.13, HISS's by 0.18 and r²SCAN's by 0.28. Differences within a host missed by 0.14 eV, which is 90% of their mean size, though those over 0.2 eV had the right sign in 93% of pairs. The only three in oxides (Ga₂O₃ and ZnO) were all about 0.4 eV too shallow (34 to 71% of their depth). HSE06's gaps of GaN and AlN are 8% too narrow, and the other hybrids' 5 to 16% too wide. Oxides' gaps may be further off.", "relaxation_energies": "Missed. 20 were too large by 0.17 eV on average (53% of the measured mean), as an offset and not a factor, and the other hybrids' were larger still. In GaN about 0.07 eV of that comes from how the measured ones are defined. Changes within a host were good to 28%, and those over 0.1 eV had the right sign in 96% of pairs. Ten phonon energies were 37% too low, largely as they leave out the ions beyond the cell.", "light": "Missed. All 16 energies were too low, by 0.45 eV on average (17%; DD-r²SCAN's missed by 12% and HISS's by 11%) and by up to 1.3 in ZnO, though changes over 0.2 eV within a host all had the right sign. Ten widths in GaN were within 11% on average, but their order was unreliable.", "cross_sections": "Missed badly. 30 of 44 got a value. The 16 that release under three times their relaxation energy were off by a median factor of 10, and by up to 10⁵. The other 14 were off by a median factor of about 6,000, and by up to 10¹⁰ or more, nearly all too low, as were all 7 at attractive centres.", "barriers": "Missed. The cross-sections' own had a value for only 11, which missed by 0.02 eV on average, or as much as their size. Of the 16 classical barriers on the curves, 8 were under 0.1 eV, and the rest were 0.12 to 2.3 eV. So a high barrier or a small cross-section here doesn't show that the real capture is slow."}, "known_error": "A random sample, of 69 levels of 25 defects, was repeated in HSE06 in a cell about twice as large, at one k-point. In gaps over 2 eV the levels moved by 0.3% of the gap on average, the relaxation energies by 1.5% of their mean and the barriers by 5% of theirs. In narrower gaps those were 1.3%, 7% and 27%, the last mostly in a few cases. Cross-sections typically moved under twofold, but at worst by over 10⁵ (in Ge). By the later, fuller set of those repeats, about one in nine distances between the minima, and one in seven Huang–Rhys factors, moved by 10% or more. Searching 26 crossings in all coordinates changed their barriers by about 20% of their mean, and lowered 5 by over 0.1 eV. In a small cell, VASP's HSE06 repeated 172 sums of the two relaxation energies to 0.3% of their mean in the wider gaps, and to 0.5% in the narrower. In one more it ended in another electronic state, and was 55% higher. A barrier that rests on an extended curve is rough. Searching 61 defects again, with three times the random moves, found a lower state at 7 of their 183 stable charges (4%).", "definitions": "Q is the mass-weighted distance along the straight line from the higher charge's minimum (x = 0) to the lower's (x = 1). A charge's relaxation energy is its energy at the other's structure above its own minimum. Its phonon energy is from the cell's curvature along Q about that minimum, and its Huang–Rhys factor counts the phonons in its relaxation. A barrier on the curves is the least classical energy at which the two states meet, with the carrier at its band's edge. Tunnelling or a crossing off the line can make a real activation energy far lower, and a repulsive centre's field adds to it. Marcus's is (released − λ)²/4λ, for the mean relaxation energy λ, where the two are within twofold. A capture is inverted if it releases more than the final charge's relaxation energy. Light's energies are vertical ones, between the level and that band's edge. They're given where they lie in the gap and both charges keep the carrier on the defect, and don't show that it glows. A width is at half height, for a Gaussian. It takes one vibration along the line for all those in the cell, and so is narrower than they would give wherever soft and stiff ones both take part. A cross-section is for direct capture by many phonons alone, into one final structure, and is the coefficient over √(3kT/m), with the density-of-states mass. It leaves out capture through excited or hydrogen-like states, other vibrations, Auger capture and light, so a real one can be far larger. The carrier is taken to be in its band, though many oxides trap holes by themselves. A host's atom between the sites, with an empty site beside it, has sometimes just swung aside by about 1 Å, with its bonds whole. A small v is a vacancy.", "notes_with_values_in_HSE06_unless_they_name_another_method": ["In this host HSE06 traps a hole with no defect, about 0.11 eV from its band's edge. So a defect binds one only by as much as its level is deeper than that.", "Some of these results are doubtful; see the notes after them."], "band_gap_eV": {"HSE06": 5.72, "DD-r²SCAN": 6.58, "HISS": 6.58, "r²SCAN": 4.59}, "level_above_valence_band_eV": {"HSE06": 3.41, "DD-r²SCAN": 3.96, "HISS": 4.16, "r²SCAN": 2.64}, "distance_between_the_minima_u½Å": {"HSE06": 5.1, "DD-r²SCAN": 5.02, "HISS": 5.13, "r²SCAN": 4.96}, "longest_move_of_an_atom_Å": {"HSE06": 0.5, "DD-r²SCAN": 0.49, "HISS": 0.5, "r²SCAN": 0.48}, "part_of_each_relaxation_energy_from_ions_beyond_the_cell_eV": 0.28, "states": [{"charge": 1, "net_spin_μB": 1, "structure_in_HSE06": "One C lies 0.85 Å from a 3-fold site of O, with 1 O at 1.46 Å and 2 Hf at 2.14 to 2.20 Å.", "relaxation_energy_eV": {"HSE06": 1.46, "DD-r²SCAN": 1.53, "HISS": 1.61, "r²SCAN": 1.38}, "phonon_energy_meV": {"HSE06": 19, "DD-r²SCAN": 20, "HISS": 20, "r²SCAN": 19}, "Huang_Rhys_factor": {"HSE06": 65.0, "DD-r²SCAN": 66.0, "HISS": 69.0, "r²SCAN": 61.0}}, {"charge": 0, "net_spin_μB": 0, "structure_in_HSE06": "One C lies between the sites, with 1 O at 1.56 Å and 3 Hf at 2.17 to 2.34 Å. A 3-fold site of O is empty, 1.30 Å from the C.", "relaxation_energy_eV": {"HSE06": 1.36, "DD-r²SCAN": 1.39, "HISS": 1.43, "r²SCAN": 1.28}, "phonon_energy_meV": {"HSE06": 27, "DD-r²SCAN": 28, "HISS": 28, "r²SCAN": 26}, "Huang_Rhys_factor": {"HSE06": 43.0, "DD-r²SCAN": 44.0, "HISS": 44.0, "r²SCAN": 41.0}}], "electron_capture": {"reaction": "C_O(+1) + e⁻ → C_O(0)", "centre": "attractive", "energy_released_eV": {"HSE06": 2.31, "DD-r²SCAN": 2.62, "HISS": 2.42, "r²SCAN": 1.95}, "Marcus's_barrier_eV": {"HSE06": 0.14, "DD-r²SCAN": 0.23, "HISS": 0.13, "r²SCAN": 0.07}, "emitted_light_eV": {"HSE06": 0.95, "DD-r²SCAN": 1.23, "HISS": 0.99, "r²SCAN": 0.67}, "its_width_at_0_K_eV": {"HSE06": 0.42, "DD-r²SCAN": 0.43, "HISS": 0.42, "r²SCAN": 0.42}, "absorbed_light_that_frees_the_carrier_eV": {"HSE06": 3.78, "DD-r²SCAN": 4.14, "HISS": 4.03, "r²SCAN": 3.33}, "doubts_on_the_cross_section": "An attractive centre often captures much faster through its hydrogen-like states.", "direct_multiphonon_cross_section_at_300_K_cm²": {"HSE06": 1.8e-18, "DD-r²SCAN": 3.2e-20, "HISS": 1.1e-18, "r²SCAN": 7.1e-17}, "its_range_among_the_hybrids_in_decades": 1.8, "in_HSE06": {"coupling_eV_per_u½Å": 0.016, "coupling_taken_at": "C_O(+1)", "Sommerfeld_factor_at_300_K": 10.0, "coefficient_at_300_K_cm³_per_s": 1.7e-11, "cross_section_cm²": {"150 K": 8.4e-19, "450 K": 4.5e-18}, "its_activation_energy_near_300_K_eV": 0.05}}, "hole_capture": {"reaction": "C_O(0) + h⁺ → C_O(+1)", "centre": "neutral", "energy_released_eV": {"HSE06": 3.41, "DD-r²SCAN": 3.96, "HISS": 4.16, "r²SCAN": 2.64}, "barrier_rests_on_an_extended_curve_in": "HSE06, DD-r²SCAN, HISS and r²SCAN", "Marcus's_barrier_eV": {"HSE06": 0.7, "DD-r²SCAN": 1.07, "HISS": 1.14, "r²SCAN": 0.32}, "emitted_light_eV": {"HSE06": 1.94, "DD-r²SCAN": 2.44, "HISS": 2.54, "r²SCAN": 1.25}, "absorbed_light_that_frees_the_carrier_eV": {"HSE06": 4.77, "DD-r²SCAN": 5.35, "HISS": 5.59, "r²SCAN": 3.91}, "doubts_on_the_cross_section": "The coupling along the line is very weak, as it is where symmetry forbids it, so other vibrations, or a band just past the edge, may carry the capture.", "direct_multiphonon_cross_section_at_300_K_cm²": {"HSE06": "under 1e-24", "DD-r²SCAN": "under 1e-24", "HISS": "under 1e-24", "r²SCAN": 1e-20}, "in_HSE06": {"coupling_eV_per_u½Å": 0.0012, "coupling_taken_at": "C_O(+1)", "Sommerfeld_factor_at_300_K": 1.0}}, "agreement_between_methods": {"the_level_lies": {"in the gap's upper half": "HSE06, DD-r²SCAN, HISS and r²SCAN"}, "the_lower_barrier_on_the_curves_is": {"the electron's": "HSE06, DD-r²SCAN, HISS and r²SCAN"}, "the_electron's_capture_is": {"inverted": "HSE06, DD-r²SCAN, HISS and r²SCAN"}, "the_hole's_capture_is": {"inverted": "HSE06, DD-r²SCAN, HISS and r²SCAN"}, "range_of_λ_among_the_hybrids_as_percent_of_its_mean": 8}, "atoms_in_HSE06": {"orbital_that_takes_the_carrier": "By Löwdin's projections at x = 0.4 and one k-point, which can make like atoms differ, it has 53% on C1 (mostly p), 8% on Hf4 (mostly d), 8% on Hf1 (mostly d) and 6% on Hf2 (mostly d), and 1% on the half of the atoms that is furthest from the defect.", "bonds_and_near_distances_that_change_most_Å_from_+1_to_0": ["Hf4–C1 3.021 → 2.342", "Hf3–C1 2.956 → 3.318", "O7–Hf4 2.155 → 2.314", "Hf4–O6 2.168 → 2.316", "Hf2–O5 2.190 → 2.313", "Hf5–O1 2.211 → 2.092"], "columns": "atom | place at x = 0, in Å from the defect's middle | move to x = 1, in Å | moments at x = 0 and 1, in μB | Bader charges likewise", "nearest_atoms": ["C1 | 0.00 0.00 0.00 | -0.21 0.21 0.41 | 0.57 0.00 | -0.57 -1.05", "O1 | -0.16 -0.55 1.34 | -0.08 -0.28 0.24 | 0.09 0.00 | -1.27 -1.22", "Hf1 | -1.30 -1.69 -0.18 | 0.06 0.07 0.06 | 0.07 0.00 | 2.60 2.59", "O2 | 2.50 -0.43 0.85 | -0.02 -0.04 0.02 | 0.01 0.00 | -1.39 -1.40", "O3 | 0.52 -2.67 0.16 | 0.06 0.03 -0.04 | 0.03 0.00 | -1.36 -1.37", "O4 | 0.66 2.68 0.12 | 0.03 0.09 -0.05 | 0.03 0.00 | -1.35 -1.35", "Hf3 | -0.76 0.66 -2.78 | -0.01 0.01 -0.05 | 0.01 0.00 | 2.76 2.73", "Hf4 | -1.61 0.67 2.47 | 0.11 0.01 -0.16 | 0.02 0.00 | 2.78 2.68", "Hf5 | 1.38 -2.00 1.99 | 0.03 -0.04 0.02 | 0.02 0.00 | 2.77 2.77", "O5 | 3.37 2.21 -1.58 | -0.04 -0.03 0.02 | 0.00 0.00 | -1.41 -1.41", "O6 | -3.14 -0.50 3.46 | 0.01 0.00 -0.02 | 0.00 0.00 | -1.41 -1.41", "O7 | -2.64 2.14 3.66 | -0.01 0.04 -0.02 | 0.00 0.00 | -1.41 -1.41"]}, "curves_in_HSE06": {"columns": "x | Q in u½Å | the cell's energy in eV above its own minimum, of C_O(+1) | of C_O(0). Brackets mark a point that the curve leaves out, as one charge's electrons are changing their state there or before it, and a dash one that wasn't obtained.", "points": ["-1.31 | -6.67 | 2.616 | (4.382)", "-1.00 | -5.08 | 1.424 | 3.120", "-0.69 | -3.51 | 0.632 | 2.235", "-0.36 | -1.84 | 0.158 | 1.597", "0.00 | 0.00 | 0.000 | 1.077", "0.20 | 1.02 | 0.044 | 0.799", "0.40 | 2.04 | 0.173 | 0.521", "0.60 | 3.06 | 0.395 | 0.269", "0.80 | 4.08 | 0.730 | 0.078", "1.00 | 5.10 | (1.178) | 0.000", "1.28 | 6.52 | (1.757) | 0.220", "1.44 | 7.36 | (2.419) | 0.646", "1.62 | 8.24 | (3.505) | 1.455", "1.78 | 9.05 | – | 2.664"]}, "host_crystal": {"primitive_cell_Å": ["5.1136 0.0000 -0.0068", "0.0000 5.1816 0.0000", "-0.8647 0.0000 5.2237"], "supercell_matrix": [[-1, 2, -1], [1, 2, 1], [2, -1, -1]], "nearest_image_Å": 12.4, "means_over_directions_in_r²SCAN": {"optical_permittivity": 4.55, "static_permittivity": 17.6, "mean_longitudinal_optical_phonon_meV": 83}, "masses_of_one_band_and_valley_in_HSE06": {"electron": {"density_of_states": 1.6, "harmonic_mean": 1.3}, "hole": {"density_of_states": 3.1, "harmonic_mean": 2.7}}}, "notes_on_the_results": {"notes_with_values_in_HSE06_unless_they_name_another_method": ["This C_O(0) lies 0.31 eV above the lowest that was found at that charge, which lies on site 1 of O's 2 kinds (4 Hf at a mean 2.20 Å in the crystal). The level between the two charges' lowest states, which needs a change of site, is at 3.09 eV from the valence band's edge.", "In C_O(0), C has left its site.", "C_O(0) is never the lowest charge (a negative U), by at least 0.11 eV: +1 and -2 are equal at 2.99 eV from the valence band's edge, though their lowest states and its own aren't all on one kind of site.", "In HSE06, DD-r²SCAN, HISS and r²SCAN the carrier changes its orbital on the defect between the minima. The curves keep to one orbital, so barriers beyond that change are less sure."]}, "run_times": ["HSE06 relaxation and search for lower electronic states in our DFT code, 4 runs (144 atoms): 31 to 38 s each on one H100.", "HSE06 in our DFT code: both charges' relaxations, the points of both curves, and the searches for lower electronic states (144 atoms): 287 s on one H100.", "HSE06 relaxation of the perfect supercell, and band edges in the primitive cell, in our DFT code (144 atoms): 19 s on one H200.", "HSE06 electron–phonon couplings with the band edges in our DFT code (144 atoms): 169 s on one H100.", "DD-r²SCAN in our DFT code: both charges' relaxations, the points of both curves, and the searches for lower electronic states (144 atoms): 346 s on one H100.", "DD-r²SCAN relaxation of the perfect supercell, and band edges in the primitive cell, in our DFT code (144 atoms): 17 s on one H200.", "HISS in our DFT code: both charges' relaxations, the points of both curves, and the searches for lower electronic states (144 atoms): 323 s on one H100.", "HISS relaxation of the perfect supercell, and band edges in the primitive cell, in our DFT code (144 atoms): 49 s on one H200.", "r²SCAN in our DFT code: both charges' relaxations, the points of both curves, and the searches for lower electronic states (144 atoms): 9,898 s on 32 vCPUs (Intel Xeon).", "r²SCAN relaxation of the perfect supercell, and band edges in the primitive cell, in our DFT code (144 atoms): 20 s on 32 vCPUs (AMD EPYC)."]}